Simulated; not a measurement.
{"series": "Core levels of the compounds MBr3, as free molecules", "what_changes": "the central atom M", "about": "These values are gathered from the members' own records, and the series may have further members that aren't given here. A pair of members is compared in the methods that have both. The methods disagree on it if two put it in opposite orders, each by more than any stated margin, and it's otherwise too close to tell if one is within that margin. Signs are counted likewise. A percentage is null where the mean size is within the margin. Agreement between methods doesn't show that they're right.", "quantities": [{"quantity": "Br 3d5/2 binding energy from the vacuum level, in eV", "methods_and_checks": ["Plane-wave PAW DFT in VASP 6.6.1, as the difference of total energies with and without a core hole, corrected on a surface for the hole's periodic images. Each functional takes the same structure, which r²SCAN+rVV10 in our DFT code relaxed, mostly from a learned potential's proposal. Each element's binding energies are tied to one measured line, so the functionals' agreement on their size shows little, and it's their changes between members that test them. The runs have a frozen core, and on our test molecules r²SCAN's 2p shifts of Al, Si, P and S were on average 6 to 7% larger than all-electron PySCF's, by up to 0.6 eV, and some metals' were off by as large a share or more. A small shift whose initial- and final-state parts nearly cancel can be off by a larger one. A member with unlike atoms of an element gives the sort that its note names. Unless the quantity names an element, that atom can be of another element from one member to the next, as the one that binds comes first. Outside metals each face has its own zero, its vacuum level, so a change of binding energy between faces includes that of their potentials, and spectra wouldn't show it as it stands. Members can differ in their site and coverage, and their own records have the known errors."], "members": [{"member": "BBr3", "note": "3d5/2 of Br bonded to B", "r²SCAN": 76.71, "HSE06": 76.73, "RPBE": 76.62, "PBEsol": 76.7}, {"member": "AlBr3", "note": "3d5/2 of Br bonded to Al; its sort is unchecked against measurements", "r²SCAN": 76.44, "HSE06": 76.44, "RPBE": 76.36, "PBEsol": 76.44}, {"member": "GaBr3", "note": "3d5/2 of Br bonded to Ga; its sort is unchecked against measurements", "r²SCAN": 76.35, "HSE06": 76.36, "RPBE": 76.27, "PBEsol": 76.36}, {"member": "InBr3", "note": "3d5/2 of Br bonded to In; its sort is unchecked against measurements", "r²SCAN": 76.06, "HSE06": 76.07, "RPBE": 75.99, "PBEsol": 76.09}, {"member": "SbBr3", "note": "3d5/2 of Br bonded to Sb; its sort is unchecked against measurements", "r²SCAN": 75.84, "HSE06": 75.84, "RPBE": 75.77, "PBEsol": 75.86}], "agreement": {"margin": 0.1, "all methods": {"on_each_member's_sign": {"agree": 5, "disagree": 0}, "on_each_pair's_order": {"agree": 9, "disagree": 0, "too_close_to_tell": 1}}, "HSE06 against r²SCAN": {"on_each_member's_sign": {"agree": 5, "disagree": 0}, "on_each_pair's_order": {"agree": 9, "disagree": 0, "too_close_to_tell": 1}, "mean_difference": 0.008, "mean_absolute_difference_as_percent_of_the_mean_size": 0.0, "mean_absolute_difference_in_changes_between_members_as_percent_of_their_mean_size": 2.4}, "RPBE against r²SCAN": {"on_each_member's_sign": {"agree": 5, "disagree": 0}, "on_each_pair's_order": {"agree": 9, "disagree": 0, "too_close_to_tell": 1}, "mean_difference": -0.078, "mean_absolute_difference_as_percent_of_the_mean_size": 0.1, "mean_absolute_difference_in_changes_between_members_as_percent_of_their_mean_size": 2.4}, "PBEsol against r²SCAN": {"on_each_member's_sign": {"agree": 5, "disagree": 0}, "on_each_pair's_order": {"agree": 9, "disagree": 0, "too_close_to_tell": 1}, "mean_difference": 0.01, "mean_absolute_difference_as_percent_of_the_mean_size": 0.0, "mean_absolute_difference_in_changes_between_members_as_percent_of_their_mean_size": 4.7}}}]}